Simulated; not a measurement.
{"molecule": "SnCl2(py)", "what": "The cross section and rate for the ionisation of dichloro(pyridine)tin by electrons, with its polarisability, in the gas", "formula": "C5H5Cl2NSn", "ligands": {"py": "pyridine"}, "about": "Each species is calculated as one molecule in vacuum, in its lowest form found. Molecules are chosen to fill series, and some have never been made.", "series": ["The ions of MCl2(py), in the gas", "The ions of SnCl2L (L neutral), in the gas"], "method": {"structure": "The lowest form found of the neutral, a singlet, from starts that the learned potential OrbMol-v2 proposed. It was relaxed in ωB97X-D3(BJ), in PySCF.", "cross_section": "The binary-encounter-Bethe (BEB) model of Kim and Rudd (Phys. Rev. A 50, 3954), a formula with no fitted constant, on the binding and kinetic energies of Hartree–Fock orbitals from PySCF 2.15.1. Those are in def2-TZVP. The level with the largest share (92%) of the orbital that ωB97X-D3(BJ)'s ion lacks is moved to ωB97M-V's vertical ionisation energy, as is any that lies above that, and the others keep Hartree–Fock's energies, which are often too deep. The rates depend strongly on those levels, so they're rougher than the peak. It's the total over all the ions that a collision gives, but leaves out excitation followed by autoionisation. Orbitals of like energies are listed together. Atoms beyond Ne have that basis uncontracted, and SBKJC core potentials, after Huo and Kim (Chem. Phys. Lett. 319, 576). Ionisation from those cores is left out.", "on_G₀W₀'s_levels": "The same sum, on ωB97X-D3(BJ)'s orbitals in that basis, with their binding energies from PySCF's G₀W₀ (density-fitted, by analytic continuation), and with no level moved. Each estimates a band of the photoelectron spectrum, without spin–orbit coupling, though beyond about 20 eV a real band often breaks up into satellites. Levels that DFT puts deeper than 40 eV only keep DFT's energies, and are marked so. A level's make-up is Löwdin's, in the free atoms' orbitals.", "dipole_and_polarisability": "ωB97M-V without its VV10 term, in PySCF, with all electrons in x2c-TZVPPall and diffuse functions. The polarisability is the electronic part alone, from the dipole in small static fields."}, "checks_against_measurements": ["On 13 measured peak cross sections of main-group molecules (etchants, CO2 and halides of Si, Ga, Ge and Sn), BEB on Hartree–Fock's levels is off by a mean of 1.54 Å² (20.6%), and it misses the limits that were set beforehand (20% in values, 50% in their differences, and 85% of those with the right sign). Its mean signed error is -9.8%, and its largest is 3.71 Å². Its differences between related molecules are 38% off, and 10 of the 11 that are clearly not zero have the right sign. On those 13, BEB on G₀W₀'s levels is off by 22.7%, and misses the limits too. On 7 more (alcohols, oxides of nitrogen and C2H2), which are too few to judge, the two are off by 12.5% and 20.6%, or 16.1% and 19.5% with a rough value for SiMe4.", "The rates, and the cross sections away from the peak, aren't checked.", "On 240 measured photoelectron bands up to 20 eV, of 50 small closed-shell molecules with no metal (matched in order), G₀W₀ is off by a mean of 0.24 eV (1.6%) and at most 1.0 eV, which passes the limit of 3% that was set beforehand. On 58 measured first bands of closed shells, many with heavy atoms, G₀W₀ is off by a mean of 0.15 eV (1.3%) and at most 0.5 eV, which passes the limit of 3% that was set beforehand. Radicals' aren't checked.", "On 16 measured polarisabilities (of hydrides, halides, three metallocenes and OsO4), ωB97M-V is off by a mean of 0.31 Å³ (3.6%), which passes the limit of 6% that was set beforehand, as do its trends. It had no case like this one, so this counts as unchecked."], "vertical_ionisation_energy_eV": {"ωB97M-V": 8.76, "PBE0-D3(BJ)": 8.61, "r²SCAN-D4": 8.54, "B2GP-PLYP-D3(BJ)": 8.77}, "Hartree–Fock_orbitals_[binding_eV,kinetic_eV,electrons]": [[8.9, 16.9, 2, "moved to the ionisation energy"], [10.5, 28.8, 2], [11.1, 23.8, 2], [11.3, 26.3, 2], [11.6, 24.3, 2], [11.9, 27.8, 2], [12.0, 21.0, 2], [12.7, 21.6, 2], [13.4, 37.0, 2], [15.3, 38.3, 2], [15.7, 24.9, 2], [16.3, 29.4, 2], [17.6, 31.8, 4], [18.8, 35.0, 2], [19.3, 42.3, 2], [21.0, 27.1, 2], [24.6, 42.3, 4], [28.0, 14.2, 4], [29.4, 43.9, 2], [30.8, 44.1, 2], [35.9, 49.5, 2], [307.6, 435.9, 10], [425.5, 601.9, 2]], "BEB_cross_section_Å²": {"10 eV": 0.325, "12 eV": 1.25, "15 eV": 4.17, "20 eV": 8.93, "30 eV": 15.6, "50 eV": 20.9, "70 eV": 21.8, "100 eV": 21.0, "200 eV": 16.3, "500 eV": 9.4, "1000 eV": 5.66}, "its_peak": {"eV": 70, "Å²": 21.8}, "BEB_rate_coefficient_for_Maxwellian_electrons_m³_per_s": {"kT = 2 eV": {"value": 7.4e-16, "with_the_methods'_highest_and_lowest_ionisation_energies": [7.4e-16, 8e-16]}, "kT = 3 eV": {"value": 5.5e-15, "with_the_methods'_highest_and_lowest_ionisation_energies": [5.5e-15, 5.8e-15]}, "kT = 5 eV": {"value": 3.3e-14, "with_the_methods'_highest_and_lowest_ionisation_energies": [3.3e-14, 3.4e-14]}, "kT = 10 eV": {"value": 1.6e-13, "with_the_methods'_highest_and_lowest_ionisation_energies": [1.6e-13, 1.6e-13]}}, "on_G₀W₀'s_levels": {"G₀W₀_levels_[binding_eV,kinetic_eV,electrons,make-up]": [[8.9, 18.9, 2, "38% Cl 3p, 32% Sn 5s"], [10.3, 24.7, 4, "91% Cl 3p"], [10.7, 25.5, 2, "89% Cl 3p"], [10.8, 29.5, 2, "85% C 2p"], [11.1, 21.0, 2, "85% Cl 3p"], [11.5, 25.9, 2, "61% Cl 3p, 22% C 2p"], [11.9, 28.3, 2, "47% C 2p, 29% Cl 3p"], [12.1, 37.6, 2, "31% N 2p, 25% Cl 3p"], [14.1, 39.0, 2, "61% C 2p, 29% H 1s"], [14.5, 27.4, 2, "37% C 2p, 22% Cl 3p"], [14.9, 30.7, 2, "60% C 2p, 35% N 2p"], [16.0, 27.2, 2, "28% C 2p, 21% N 2p"], [16.0, 33.6, 2, "71% C 2p, 24% H 1s"], [17.2, 35.9, 2, "40% C 2p, 37% H 1s"], [17.3, 42.6, 2, "74% C 2p"], [18.9, 27.1, 2, "49% C 2p, 23% H 1s"], [21.6, 43.1, 4, "42% C 2p, 29% C 2s"], [23.2, 14.7, 2, "92% Cl 3s"], [23.6, 13.9, 2, "84% Cl 3s"], [25.3, 44.9, 2, "59% C 2s"], [26.3, 45.1, 2, "55% C 2s, 26% C 2p"], [30.4, 50.1, 2, "38% N 2s, 33% C 2s"], [281.5, 435.4, 10, "99% C 1s", "DFT's"], [394.1, 601.3, 2, "100% N 1s", "DFT's"]], "BEB_cross_section_Å²": {"10 eV": 0.275, "12 eV": 1.69, "15 eV": 5.09, "20 eV": 10.6, "30 eV": 18.2, "50 eV": 23.8, "70 eV": 24.6, "100 eV": 23.5, "200 eV": 18.1, "500 eV": 10.4, "1000 eV": 6.22}, "its_peak": {"eV": 67, "Å²": 24.6}, "BEB_rate_coefficient_for_Maxwellian_electrons_m³_per_s": {"kT = 2 eV": 8.9e-16, "kT = 3 eV": 6.7e-15, "kT = 5 eV": 4e-14, "kT = 10 eV": 1.9e-13}, "agreement": "Its first level, at 8.86 eV, is 1% above ωB97M-V's vertical ionisation energy. Its peak is 13% above that on Hartree–Fock's levels, and its rate at kT = 3 eV is 21% above theirs."}, "in_ωB97M-V": {"dipole_moment_D": 7.67, "mean_polarisability_Å³": 20.3}, "atoms_in_ωB97X-D3(BJ)_Å": "Sn 0.000 0.000 0.000; Cl 0.327 0.944 2.178; Cl 2.248 -0.784 -0.266; C 0.356 -2.478 2.028; C 0.112 -3.679 2.684; C -1.013 -4.423 2.328; C -1.857 -3.942 1.326; C -1.539 -2.732 0.721; N -0.459 -2.027 1.069; H 1.218 -1.848 2.260; H 0.797 -4.021 3.463; H -1.231 -5.372 2.827; H -2.747 -4.493 1.016; H -2.162 -2.304 -0.071", "run_times": ["ωB97X-D3(BJ) relaxations of a neutral species, with its vibrations, and its single points in four functionals and with spin–orbit coupling, and its ions at that structure, its Hartree–Fock orbitals and its dipole in small fields, in PySCF (14 atoms): 1,091 s on 8 vCPUs (Intel Xeon).", "ωB97X-D3(BJ) single points of a neutral and its cation, with the neutral's Hartree–Fock orbitals and G0W0 levels, in PySCF (14 atoms): 225 s on 8 vCPUs (AMD EPYC)."]}